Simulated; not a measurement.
{"formula": "Lu2ZrO5", "space_group": "Cmcm", "property": "point defect", "of": {"defect": "interstitial H"}, "method": {"name": "DD-RSH-CAM supercell at one k-point, with the atoms held where r²SCAN left them after a search in PBEsol, and corrected for its size", "program": "VASP 6.6.1, with our DFT code for the band gap and the permittivities, and pydefect 0.10.1 for the correction", "known_error": "Hydrogen's levels were 0.13 eV from measured ones on average in eight semiconductors, though in wide gaps it came out deep where a shallow state is also seen."}, "notes": ["Charges from +1 to −3 were calculated, in a supercell of 80 atoms whose images lie 10.8 Å apart. There, at one mean-value k-point, away from Γ, VASP relaxed 18 defect structures with PBEsol, and then, with r²SCAN, the best at each charge that the defect held. A relaxation stops, often at its first step in the second functional, once it is predicted to gain under 4 meV more in the first or 8 meV in the second, and that gain is counted. One that runs out of steps may have up to 50 meV left. The size correction (after Kumagai and Oba) uses a static permittivity of 9.3 to 15.4 by axis.", "The study in r²SCAN has these doubts. A charge more negative than −1 would be unusual for this defect, and isn't counted. Its last electrons may be trapped on the host's atoms beside it. Whether a charge more negative than −1 is stable isn't known, since that turns on an energy that this method can't give. The hybrid ran only on its structures, so a level beside a charge of −3 isn't settled here either.", "Only its likeliest places were calculated, so a lower one may have been missed. Only the nearest neighbours are listed, so longer bonds may be left out.", "The remaining notes are on the crystal's structure and ground state.", "The gap in r²SCAN is typically 20 to 30% too narrow, by our tests."], "caution": "Some of these results are doubtful; see the notes after them.", "structure": {"cell": {"a": 4.059, "b": 10.937, "c": 10.772}, "sites": [["Lu", "8f", 0, 0.1397, 0.0641], ["Zr", "4c", 0, 0.8201, 0.25], ["O", "4c", 0, 0.2556, 0.25], ["O", "8f", 0, 0.0481, 0.6182], ["O", "8f", 0, 0.2948, 0.5828]], "relaxed_in": "r²SCAN", "starting_structure": "a calculated one, made by putting other elements into a structure from the Materials Project or the Crystallography Open Database and relaxing it with the learned potential PET-OMat"}, "values": {"host_band_gap_eV": 7.36, "stable_charges": [1, -1], "further_charges_may_be_stable": true, "transition_levels": [{"charges": "+1/-1", "above_valence_band_eV": 5.3, "below_conduction_band_eV": 2.06}]}, "ground_state": {"method": "r²SCAN", "program": "our DFT code", "energy_above_hull_meV_per_atom": 37, "magnetic_order": "none"}, "notes_on_the_results": {"notes": ["VASP then ran DD-RSH-CAM on five of the defect's structures and on the perfect cell, with the atoms held. Those are the states that were stable in r²SCAN or might become so, and the hybrid hasn't tested any other charge. The valence-band top is the perfect cell's highest level, moved by r²SCAN's step from its k-point to the true top, and the gap of 7.4 eV is DD-RSH-CAM's by our DFT code. DD-RSH-CAM's share of exact exchange falls from 100% at short range to 27% at long range, which is the inverse of the crystal's electronic permittivity, and is half way between at 0.3 Å. Where a band edge is made of d levels whose shell isn't full, DD-RSH-CAM's gap can be far too wide: by 1 to 3 eV in the monoxides from MnO to NiO (Liu et al., 2020, J. Phys.: Condens. Matter 32, 015502). In our tests it is 0.7 eV too wide in TiO₂, whose shell is empty, and in LiCoO₂, whose cobalt has no moment, it is 6.5 eV where HSE06 gives 4.2.", "As the Fermi level rises through the gap, the defect's charge seems to go from +1 to −1, then −3. (+1/−1) lies 5.30 eV above the valence-band top and 2.06 eV below the conduction-band bottom. It takes more than one electron at once (negative U), and there the charge 0 lies 0.80 eV higher. (−1/−3) isn't settled, and came out 7.16 eV above the valence-band top and 0.20 eV below the conduction-band bottom. It takes more than one electron at once (negative U), and there the charge −2 lies 0.17 eV higher.", "Counting from the valence-band top, the study from r²SCAN's energies, in HSE06's gap of 5.8 eV, has (+1/−1) at 3.89 eV; (−1/−3) at 5.74 eV. That puts (+1/−1) 1.91 eV and (−1/−3) 0.06 eV below HSE06's conduction-band bottom. Not all of that study's levels are settled.", "At a charge of +1, it has 1 O at 0.98 Å. At a charge of −1, it has 2 Zr at 2.09 to 2.13 Å and 1 O at 2.27 Å. At a charge of −3, it has 2 Zr at 2.13 Å and 1 O at 2.29 Å.", "That near the conduction-band bottom, and at so high a charge, (−1/−3) may not lie in the gap at all, given the error of the correction for the cell's size."]}, "run_times": {"this_property": ["Our DFT code, r²SCAN DFPT permittivity and Born charges with their ground state (16 atoms, 48 k-points, further k-points of its own for the field's response): 57 s on 4 vCPUs (AMD EPYC 7R43).", "Our DFT code, RPA@r²SCAN dielectric matrix at one q-point with its ground state (16 atoms, 3 k-points, 998 empty bands, 150 eV screening cutoff): 23 s on 16 vCPUs (Intel Xeon).", "Our DFT code, DD-RSH-CAM single point (16 atoms, 24 k-points): 35 s on 16 vCPUs (AMD EPYC).", "Our DFT code, DD-RSH-CAM's screened stand-in single point with band energies (16 atoms, 24 k-points, bands at 3 k-points): 1.7 min on 16 vCPUs (AMD EPYC).", "Our DFT code, r²SCAN single point (16 atoms, 48 k-points): 6 s on 4 vCPUs (AMD EPYC 9R45).", "Our DFT code, HSE06 single point with band energies (16 atoms, 24 k-points, bands at 3 k-points): 78 s on 16 vCPUs (AMD EPYC).", "Our DFT code, r²SCAN single point with band energies (16 atoms, 96 k-points, bands at 4 k-points): 17 s on 4 vCPUs (AMD EPYC).", "Our DFT code, r²SCAN DFPT Γ-point phonons, permittivity and Born charges with their ground state (16 atoms, 48 k-points, further k-points of its own for the field's response): 3.4 min on 4 vCPUs (Intel Xeon Platinum 8488C).", "pydefect, finite-size charge corrections, 24 runs: 2 to 3 s each on 4 vCPUs (AMD EPYC), summing to 64 s.", "Its runs, timed or not, include those on the perfect crystal, and the semilocal search for the defect's structures."]}}